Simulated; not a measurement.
{"formula": "Cs2Mg5Pb3", "space_group": "I4/mmm", "property": "band gap", "method": {"name": "HSE06, without phonons or spin–orbit coupling", "program": "dft", "known_error": "In our tests HSE06 closed several narrow gaps, of up to 0.3 eV, and an optical one of 0.75 eV. A zero can also be false where the real crystal has a lower symmetry."}, "values": {"band_gap_eV": 0.0, "band_gap_with_spin_orbit_eV": null}, "structure": {"cell": {"a": 5.126, "c": 24.892}, "sites": [["Cs", "4e", 0, 0, 0.3029], ["Mg", "2a", 0, 0, 0], ["Mg", "8g", 0, 0.5, 0.0727], ["Pb", "2b", 0, 0, 0.5], ["Pb", "4e", 0, 0, 0.1318]], "relaxed_in": "r²SCAN", "starting_structure": "a calculated one, made by putting other elements into a structure from the Materials Project or the Crystallography Open Database and relaxing it with the learned potential PET-OMat"}, "ground_state": {"method": "r²SCAN", "program": "dft", "energy_above_hull_meV_per_atom": 0, "band_gap_eV": 0.0, "band_gap_with_spin_orbit_eV": 0.0, "magnetic_order": "none"}, "notes_on_the_results": {"notes": ["HSE06 with spin–orbit coupling wasn't run, since so plain a metal would have no gap with it either.", "The remaining notes are on the crystal's structure and ground state.", "Spin–orbit coupling takes the ground state's density of states at the Fermi level from 0.37 to 0.27 per eV per atom."]}, "run_times": {"this_property": ["HSE06 single point with band energies (10 atoms, 64 k-points, bands at 9 k-points): 64 s on 16 vCPUs (Intel Xeon)."]}}